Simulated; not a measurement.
{"material": "amorphous SiO₂/largely crystalline HfO₂ with an oxide layer of Ti, at 10.9×10¹⁴ cations/cm²", "family": "thinner and thicker dipole layers between amorphous silica and largely crystalline hafnia", "design": {"dopant": "Ti", "codopant": null, "share": 50, "cations": 12}, "added_cations_1e14_per_cm2": {"Ti": 10.88}, "method": "Learned potentials made this structure. NEP89 quenched the two films, and PET-MAD relaxed them, and then, with every mass set to 25 u, melted the middle of the stack at 5000 K, held it at 3200 K for 4.5 ps, cooled it to 1400 K in 9 ps and then to 100 K, and relaxed it. r²SCAN at 500 eV (PAW, Γ point, dipole correction) then relaxed it for up to 12 steps, towards 0.12 eV/Å. Atoms tagged 0 stayed where the potentials put them, and those tagged 2 moved as one body. The undoped stacks' and crystalline oxides' values were calculated beforehand in the DFT code, with the same PAW files. A threshold shift is the vacuum step of a blank, which is the same stack with a layer of HfO₂, less this stack's. The blank's layer has as many cations as this one. What HSE06 adds to the blank is taken from a blank with eight. No cell was tested for whether bonds still join the silica to the hafnia.", "check_against_measurements": "At this dose the method failed its check. With La, Al and Y, mean shifts from the blank were 0.37 V off, where predicting no shift gives 0.29, though the three came out in the measured order. From the stack with no layer, which wasn't the check's zero, they were 0.20 V off. The measured values were interpolated or scaled from other doses, and the other elements and quantities are unchecked at this one. Measured with Ti alone, in other stacks: about +0.25 V for 1 nm of its oxide (Maeng et al., Applied Physics Letters 96, 082905, 2010).", "limits": "There is no silicon channel, gate metal or fixed charge, and the layer was put at the interface by hand. The potentials have no explicit long-range electrostatics. PET-MAD's energies favour large dipoles more than r²SCAN's do, so it probably exaggerates differences between layers. The slab's free faces can set its gap. The melt's height is fixed by an assumed volume for each oxide, which the added thickness mostly repeats.", "note": "This is one small glass. Its step scatters from glass to glass by 0.6 to 1.2 V, depending on the layer, so only the mean of many is a prediction. A state's shares are as the DFT code divides it among the atoms, and another division would give other shares.", "zero_of_the_shifts": "The blank only adds HfO₂ to HfO₂, which should shift nothing, yet its vacuum step lies 0.41 ± 0.05 V from that of the stack with no layer, for an unknown cause. So the zero of these shifts is unsure by about that much, and those from the blank were mostly more negative than the measured ones. This layer's mean shift is negative from the blank and positive from the stack with no layer, so the calculation doesn't show which way it moves a threshold.", "threshold_shift_of_all_cells_V": {"mean": -0.198, "standard_error": 0.073, "cells": 126, "mean_from_the_stack_with_no_layer": 0.211}, "r2SCAN": {"vacuum_step_hafnia_less_silica_eV": -1.283, "slab_gap_eV": 2.713, "highest_filled_state_shares": {"Si": 0.0, "O": 0.95, "Hf": 0.05, "Ti": 0.0}, "lowest_empty_state_shares": {"Si": 0.0, "O": 0.18, "Hf": 0.01, "Ti": 0.81}, "threshold_shift_V": -0.22, "largest_force_left_eV_per_angstrom": 0.492, "dopants": {"Ti": {"effective_coordination_number": 4.58, "oxygen_bond_angstrom": 1.881, "share_of_its_oxygens_on_Si": 0.09, "share_of_its_oxygens_on_Hf": 0.52}}, "Si_O_Si_bridges": 46, "oxygens_on_one_Si": 4, "O_O_bonds": 0}, "structure_from_the_learned_potentials": {"cell_angstrom": [10.5, 10.5, 30.0], "elements": "Si O O Si O O Si O O O O O O O O O O O Si Si O Si O O O O Si Si O O Si O O Si Si O Si O Si Si O O O O Si Si O O O O O O O Si Si O O O Si Si Si O O Si O O O Si O O O Si O O O O Hf O O O O Hf O O O O Hf O O O O O O Hf O Hf O O Hf O O O O Hf Hf Hf Hf Hf O Hf Hf Hf Hf O Hf Hf Hf O Hf O O O O Hf O Hf O O O O O O O O O O Hf O O Hf O Hf O O O O Ti Ti O Ti O Ti Ti O Ti O O O Ti O O Ti Ti O O O Ti O O O O O O O Ti O Ti O O O", "tags": "001001101000110110010000100110111011001001111000011011011100100101110101111211211112112222121222212212221121211121221122111221112212122211222112111111111111111111111111111111111111", "positions_angstrom": [[9.808, 4.388, 6.016], [6.827, 3.411, 7.81], [9.672, 7.41, 11.979], [0.954, 9.727, 6.464], [6.502, 7.398, 5.468], [4.862, 6.661, 9.901], [2.976, 4.509, 9.192], [2.878, 5.903, 8.372], [8.252, 7.723, 9.82], [0.759, 0.532, 5.478], [5.803, 4.938, 6.02], [9.678, 7.114, 7.472], [5.119, 5.441, 12.312], [3.47, 7.507, 11.856], [9.866, 4.404, 7.631], [3.208, 8.436, 9.26], [8.63, 1.75, 11.647], [4.779, 7.23, 7.305], [6.358, 0.833, 6.452], [7.261, 10.175, 13.248], [8.28, 4.0, 5.622], [10.03, 7.358, 5.909], [0.396, 3.266, 5.524], [7.738, 0.859, 7.351], [6.369, 4.657, 10.073], [0.888, 8.255, 5.783], [6.811, 3.658, 6.214], [8.172, 7.631, 11.451], [2.471, 9.91, 11.285], [4.859, 0.7, 7.168], [10.487, 4.261, 9.095], [1.268, 7.537, 10.673], [6.416, 0.839, 12.427], [3.263, 0.778, 7.602], [5.881, 3.441, 9.127], [3.117, 4.956, 10.764], [3.914, 7.117, 8.648], [10.159, 9.804, 7.486], [7.03, 2.062, 11.562], [6.037, 6.415, 6.663], [4.265, 3.652, 8.629], [0.682, 5.362, 12.401], [6.264, 2.152, 10.1], [1.55, 3.784, 9.033], [4.123, 6.142, 11.27], [0.844, 1.93, 6.329], [7.196, 6.24, 7.822], [6.655, 10.052, 5.471], [10.175, 5.834, 5.342], [0.842, 1.339, 10.773], [10.274, 5.621, 9.95], [2.39, 1.992, 6.892], [6.218, 9.648, 14.372], [2.422, 0.937, 10.72], [7.415, 8.677, 5.865], [2.451, 5.627, 17.377], [9.654, 3.144, 9.88], [3.075, 0.967, 9.223], [9.21, 0.554, 7.998], [8.287, 7.394, 8.24], [9.787, 1.68, 10.522], [6.299, 2.237, 5.607], [8.869, 8.301, 5.221], [2.602, 8.404, 10.786], [10.222, 1.77, 7.528], [7.48, 6.219, 11.862], [7.57, 8.941, 12.19], [6.529, 4.951, 11.657], [7.6, 8.695, 7.507], [9.158, 0.505, 9.585], [2.43, 9.941, 7.132], [0.252, 6.444, 11.267], [0.902, 8.2, 19.139], [9.665, 0.099, 21.136], [7.871, 9.208, 16.471], [6.192, 8.915, 24.768], [6.223, 4.066, 19.291], [9.751, 0.284, 17.579], [2.694, 8.917, 24.77], [6.275, 2.665, 20.72], [4.676, 5.435, 18.798], [9.715, 9.367, 19.5], [2.456, 3.647, 14.062], [4.438, 6.512, 22.766], [0.472, 1.689, 15.76], [6.326, 0.894, 17.123], [4.437, 2.514, 24.342], [9.69, 6.476, 24.727], [0.94, 9.236, 22.957], [2.69, 3.662, 24.779], [7.922, 5.236, 19.208], [6.188, 1.221, 24.713], [0.669, 5.439, 19.045], [2.691, 10.352, 23.236], [0.933, 1.266, 22.757], [6.192, 10.352, 23.24], [4.436, 1.261, 22.756], [2.724, 5.352, 20.73], [9.692, 10.356, 23.243], [9.692, 8.919, 24.774], [9.729, 5.336, 21.103], [4.441, 9.234, 22.951], [7.941, 1.265, 22.76], [4.442, 7.768, 24.346], [0.931, 6.795, 20.642], [7.858, 1.355, 20.714], [0.938, 2.514, 24.347], [4.462, 6.787, 20.54], [6.185, 3.663, 24.769], [9.639, 4.113, 19.43], [7.851, 6.795, 20.622], [2.863, 4.046, 19.052], [7.943, 7.768, 24.347], [9.739, 2.624, 20.778], [6.189, 5.102, 23.246], [2.689, 5.103, 23.252], [2.653, 9.38, 19.48], [4.832, 2.513, 14.749], [0.941, 7.77, 24.352], [9.688, 1.223, 24.717], [4.198, 0.079, 19.107], [2.688, 0.162, 21.162], [6.161, 7.797, 20.595], [9.69, 5.106, 23.253], [7.944, 6.514, 22.764], [1.028, 1.622, 20.73], [8.39, 7.844, 18.815], [6.179, 0.224, 21.186], [7.941, 3.988, 22.96], [7.944, 9.237, 22.954], [2.725, 7.931, 20.966], [2.691, 6.475, 24.723], [6.354, 3.664, 16.984], [2.686, 1.221, 24.708], [0.94, 3.989, 22.965], [6.194, 6.472, 24.717], [5.853, 9.515, 16.279], [2.727, 2.696, 20.624], [4.436, 3.985, 22.954], [7.939, 2.516, 24.346], [9.688, 3.665, 24.779], [4.524, 1.353, 20.563], [1.04, 5.172, 15.389], [0.936, 6.517, 22.769], [0.999, 2.764, 18.665], [0.976, 0.223, 19.322], [2.916, 4.642, 15.741], [0.53, 4.192, 13.771], [7.952, 0.03, 19.201], [2.965, 9.995, 15.678], [7.795, 5.925, 16.014], [0.491, 5.81, 17.108], [8.184, 4.215, 16.138], [8.596, 0.36, 13.929], [8.052, 1.148, 17.642], [3.948, 8.45, 15.997], [10.048, 7.239, 16.767], [9.644, 4.443, 17.278], [3.389, 2.102, 13.586], [2.685, 0.572, 14.167], [8.054, 2.612, 18.834], [4.383, 6.856, 17.213], [0.809, 1.169, 17.466], [4.279, 0.488, 16.243], [8.4, 2.16, 16.073], [0.228, 2.496, 13.256], [8.14, 7.543, 17.028], [4.557, 2.827, 18.916], [4.315, 5.702, 15.68], [9.635, 7.899, 20.954], [3.296, 3.214, 16.855], [3.27, 1.879, 11.753], [9.225, 3.911, 14.558], [1.943, 10.206, 17.131], [5.044, 2.388, 16.561], [6.089, 5.296, 21.034], [9.543, 1.848, 14.568], [3.806, 7.812, 18.702], [6.065, 7.569, 17.156], [6.899, 3.517, 12.319]]}, "structure_after_r2SCAN": {"cell_angstrom": [10.5, 10.5, 30.0], "elements": "Si O O Si O O Si O O O O O O O O O O O Si Si O Si O O O O Si Si O O Si O O Si Si O Si O Si Si O O O O Si Si O O O O O O O Si Si O O O Si Si Si O O Si O O O Si O O O Si O O O O Hf O O O O Hf O O O O Hf O O O O O O Hf O Hf O O Hf O O O O Hf Hf Hf Hf Hf O Hf Hf Hf Hf O Hf Hf Hf O Hf O O O O Hf O Hf O O O O O O O O O O Hf O O Hf O Hf O O O O Ti Ti O Ti O Ti Ti O Ti O O O Ti O O Ti Ti O O O Ti O O O O O O O Ti O Ti O O O", "tags": "001001101000110110010000100110111011001001111000011011011100100101110101111211211112112222121222212212221121211121221122111221112212122211222112111111111111111111111111111111111111", "positions_angstrom": [[9.808, 4.388, 6.016], [6.827, 3.411, 7.81], [9.667, 7.37, 11.974], [0.954, 9.727, 6.464], [6.502, 7.398, 5.468], [4.884, 6.668, 9.885], [2.98, 4.512, 9.199], [2.878, 5.903, 8.372], [8.251, 7.648, 9.818], [0.759, 0.532, 5.478], [5.803, 4.938, 6.02], [9.678, 7.114, 7.472], [5.16, 5.482, 12.318], [3.518, 7.524, 11.853], [9.866, 4.404, 7.631], [3.177, 8.414, 9.257], [8.571, 1.735, 11.636], [4.779, 7.23, 7.305], [6.358, 0.833, 6.452], [7.128, 9.978, 13.134], [8.28, 4.0, 5.622], [10.03, 7.358, 5.909], [0.396, 3.266, 5.524], [7.738, 0.859, 7.351], [6.333, 4.606, 10.089], [0.888, 8.255, 5.783], [6.811, 3.658, 6.214], [8.161, 7.486, 11.433], [2.378, 9.866, 11.244], [4.859, 0.7, 7.168], [10.48, 4.244, 9.095], [1.304, 7.423, 10.736], [6.359, 0.687, 12.318], [3.263, 0.778, 7.602], [5.867, 3.409, 9.116], [3.158, 4.959, 10.769], [3.914, 7.117, 8.648], [10.159, 9.804, 7.486], [6.955, 1.964, 11.527], [6.037, 6.415, 6.663], [4.265, 3.652, 8.629], [0.563, 5.21, 12.365], [6.234, 2.093, 10.051], [1.55, 3.786, 9.053], [4.163, 6.154, 11.263], [0.844, 1.93, 6.329], [7.196, 6.24, 7.822], [6.655, 10.052, 5.471], [10.175, 5.834, 5.342], [0.815, 1.316, 10.698], [10.248, 5.615, 9.92], [2.39, 1.992, 6.892], [6.06, 9.471, 14.236], [2.383, 0.889, 10.677], [7.415, 8.677, 5.865], [2.318, 5.719, 16.88], [9.639, 3.136, 9.891], [3.077, 0.941, 9.21], [9.21, 0.554, 7.998], [8.287, 7.394, 8.24], [9.752, 1.665, 10.524], [6.299, 2.237, 5.607], [8.869, 8.301, 5.221], [2.589, 8.362, 10.785], [10.222, 1.77, 7.528], [7.587, 6.025, 11.852], [7.424, 8.739, 12.109], [6.514, 4.853, 11.676], [7.6, 8.695, 7.507], [9.121, 0.497, 9.581], [2.43, 9.941, 7.132], [0.227, 6.366, 11.275], [0.799, 7.447, 18.838], [9.608, -0.547, 20.887], [7.712, 8.877, 16.324], [6.102, 8.269, 24.542], [6.082, 3.471, 19.121], [9.669, -0.322, 17.312], [2.604, 8.272, 24.543], [6.147, 2.002, 20.458], [4.386, 4.657, 18.828], [9.622, 8.706, 19.25], [2.321, 3.486, 13.905], [4.348, 5.866, 22.539], [0.374, 1.293, 15.611], [6.181, 0.497, 17.001], [4.347, 1.869, 24.115], [9.6, 5.83, 24.5], [0.85, 8.591, 22.73], [2.6, 3.017, 24.553], [7.821, 4.556, 19.062], [6.098, 0.576, 24.486], [0.795, 4.725, 18.799], [2.601, 9.706, 23.01], [0.843, 0.621, 22.53], [6.102, 9.707, 23.013], [4.346, 0.616, 22.53], [2.547, 4.692, 20.726], [9.602, 9.711, 23.016], [9.602, 8.274, 24.548], [9.709, 4.703, 20.832], [4.351, 8.589, 22.724], [7.851, 0.62, 22.534], [4.352, 7.123, 24.12], [0.855, 6.117, 20.441], [7.78, 0.731, 20.476], [0.848, 1.869, 24.12], [4.365, 6.13, 20.366], [6.095, 3.017, 24.543], [9.588, 3.45, 19.201], [7.738, 6.152, 20.404], [2.701, 3.427, 19.005], [7.853, 7.123, 24.121], [9.64, 1.993, 20.614], [6.099, 4.457, 23.019], [2.599, 4.458, 23.026], [2.554, 8.682, 19.266], [4.539, 2.276, 14.76], [0.851, 7.125, 24.125], [9.598, 0.578, 24.491], [4.096, -0.636, 18.84], [2.604, -0.511, 20.918], [6.06, 7.148, 20.364], [9.6, 4.46, 23.026], [7.854, 5.869, 22.538], [0.895, 0.918, 20.491], [8.237, 7.215, 18.563], [6.099, -0.433, 20.941], [7.851, 3.343, 22.733], [7.855, 8.592, 22.728], [2.6, 7.277, 20.759], [2.601, 5.83, 24.496], [6.23, 3.194, 16.918], [2.596, 0.575, 24.481], [0.85, 3.344, 22.738], [6.104, 5.827, 24.491], [5.705, 9.179, 16.129], [2.654, 1.995, 20.381], [4.346, 3.34, 22.728], [7.849, 1.871, 24.12], [9.598, 3.02, 24.552], [4.448, 0.628, 20.304], [0.829, 4.735, 15.309], [0.846, 5.872, 22.542], [0.782, 2.075, 18.549], [0.889, -0.499, 19.068], [2.802, 4.314, 15.605], [0.393, 3.925, 13.648], [7.894, -0.591, 18.968], [2.841, 9.649, 15.377], [7.597, 5.468, 15.846], [0.401, 5.55, 16.946], [8.075, 3.781, 16.039], [8.513, 0.063, 13.779], [7.979, 0.54, 17.392], [3.849, 8.07, 15.669], [9.842, 6.858, 16.473], [9.539, 4.085, 17.128], [3.228, 1.899, 13.535], [2.518, 0.311, 13.98], [8.044, 1.964, 18.631], [4.146, 6.59, 16.803], [0.687, 0.579, 17.24], [4.096, 0.129, 16.094], [8.297, 1.739, 15.941], [0.2, 2.214, 13.143], [7.917, 7.12, 16.779], [4.486, 2.07, 18.562], [4.358, 5.188, 15.577], [9.541, 7.264, 20.696], [2.977, 3.003, 16.857], [3.268, 1.802, 11.692], [9.105, 3.52, 14.441], [1.75, 9.614, 16.76], [4.866, 1.969, 16.624], [6.02, 4.675, 20.861], [9.468, 1.529, 14.42], [3.784, 7.166, 18.547], [5.916, 7.223, 16.893], [6.747, 3.386, 12.327]]}, "run_times": ["melt and quench of 2 cells with the learned potential PET-MAD, 64 runs (180 atoms): 2,387 to 5,662 s each on 4 vCPUs (AMD EPYC, Intel Xeon).", "r²SCAN relaxation, 128 runs (180 atoms): 97 to 650 s each on 16 vCPUs (AMD EPYC, Intel Xeon).", "HSE06 single point, 4 runs (180 atoms): 464 to 600 s each on 16 vCPUs (AMD EPYC)."]}